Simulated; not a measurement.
{"formula": "CsAuPaTe3", "space_group": "Cmcm", "property": "Mössbauer parameters", "of": {"nucleus": "197Au"}, "method": {"name": "r²SCAN+rVV10", "program": "dft", "known_error": "Those of linear gold(I) were 11 to 38% too small, and those of square-planar gold(III) up to 1.9 mm/s off, most of all where the measured one is near zero. These runs use the DFT code's usual PAW data, as the ground state did."}, "notes": ["The hyperfine field rests on the calculated magnetic order, leaves out its orbital and dipolar parts, which can be as large, and isn't given as a value. It has hardly been tested at this nucleus, and may be several times off.", "Spin–orbit coupling is left out, which can move the gradients at and beside Au, Pa and Te. In our tests it moved some heavy elements' by next to nothing, and Bi's in Bi₂Se₃ by over half.", "The gradients are those of the magnetic state, whose order, uneven filling of the orbitals or slight distortion can give a site a gradient or an asymmetry that the structure's symmetry forbids.", "The remaining notes are on the crystal's structure and ground state.", "Few compounds of Pa have been made, so a missing competing phase is likelier than usual.", "A partly filled 5f shell has several states in r²SCAN, and a calculation can end in one that is up to 0.1 eV per atom above the lowest, with another gap and another ranking of the magnetic orders.", "With moments on an open 5f shell, the gap in r²SCAN+rVV10 was typically one to two thirds of HSE06's in our tests, both without spin–orbit coupling, which may narrow them.", "With spin–orbit coupling a gap in r²SCAN+rVV10 is usually too narrow, so it needn't be nearer the real one than the gap without.", "r²SCAN+rVV10 can choose the wrong magnetic order, or give one to a crystal that really has none."], "caution": "The crystal's structure or ground state is in some doubt; see the notes after the results.", "values": {"sites": {"Au": {"isomer_shift_mm_per_s": null, "quadrupole_splitting_mm_per_s": -0.48, "Vzz_1e21_V_per_m2": -4.53, "asymmetry": 0.18, "Vzz_axis": "along c", "contact_hyperfine_field_T": null}}}, "structure": {"cell": {"a": 4.446, "b": 16.678, "c": 11.502}, "sites": [["Cs", "4c", 0, 0.2503, 0.25], ["Au", "4c", 0, 0.5375, 0.25], ["Pa", "4a", 0, 0, 0], ["Te", "4c", 0, 0.9345, 0.25], ["Te", "8f", 0, 0.3736, 0.5483]], "relaxed_in": "r²SCAN+rVV10", "starting_structure": "a guess, made by putting other elements into another crystal's structure, and relaxing or resizing it with learned potentials"}, "ground_state": {"method": "r²SCAN+rVV10", "program": "dft", "energy_above_hull_meV_per_atom": 0, "magnetic_order": "antiferromagnetic"}, "notes_on_the_results": {"notes": ["The parameters are for atoms at rest. Velocities are for the γ ray of 77.3 keV. The splitting has the sign of eQVzz, for the ground level's tabulated quadrupole moment Q of +547 mb (Stone, IAEA, INDC(NDS)-0833, 2021).", "At Au the isomer shift comes out as −0.51 mm/s.", "At Au the calculation gives a contact hyperfine field of zero.", "By Löwdin's projections in the DFT code, Au's d orbitals hold 9.73 electrons, and dxy + dx²−y² − (dxz + dyz)/2 − dz² is +0.05, with z along the axis of Vzz. These counts move charge from anions to cations, so they compare only between sites with like neighbours, and to about 0.03 electron. A positive imbalance makes Vzz more positive, but uneven p orbitals, which aren't counted, often outweigh it.", "The isomer shift is against a source in Pt, from the density at the nucleus by a straight line that is fitted to the measured shifts of 12 sites. It misses those by nearly a fifth of their range, so the shift isn't given as a value.", "The remaining notes are on the crystal's structure and ground state.", "The ground state's moments on protactinium are the spins alone, without the orbital moments that spin–orbit coupling brings. The real moments on protactinium, and their order, may be quite different, or they may vanish.", "The ground state's band edges weren't searched for again with spin–orbit coupling, so its gap with that may be too wide."]}, "run_times": {"this_property": ["r²SCAN+rVV10 single point with electric field gradients (24 atoms, 48 k-points, spin-polarised): 4.3 min on 16 vCPUs (Intel Xeon).", "r²SCAN+rVV10 single point (24 atoms, 48 k-points, spin-polarised): 17 min on 32 vCPUs (Intel Xeon).", "Together these used 10 vCPU-hours."]}}